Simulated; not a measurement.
{"formula": "MgCu2", "space_group": "P6_3/mmc", "property": "vacancy", "of": {"defect": "Cu vacancy", "site": ["Cu", "2a", 0, 0, 0], "charge": 0}, "method": {"name": "r²SCAN supercell, relaxed in a fixed cell", "program": "dft", "known_error": "In 25 pure metals the vacancy's energy was 0.3 eV from the measured one on average and up to 1.1 eV off; no alloy or metallic compound was checked, and of magnetic compounds only two oxides, whose O vacancies were 0.3 and 0.9 eV too high."}, "notes": ["It is in a supercell of 48 atoms that repeats every 9.4 Å.", "In the compound the chemical potential of Cu is at most its element's, and wherever it is lower, the vacancy costs less by as much.", "An element's sites are numbered in the order in which the structure lists them."], "values": {"formation_energy_with_its_atom_put_in_its_element_eV": 0.98, "the_same_with_no_atom_moved_eV": 1.0, "element_as": "fcc Cu (space group Fm-3m)", "change_of_net_moment_muB": 0.0}, "structure": {"cell": {"a": 4.925, "c": 8.016}, "sites": [["Mg", "4f", "1/3", "2/3", 0.0621], ["Cu", "2a", 0, 0, 0], ["Cu", "6h", 0.831, 0.662, 0.25]], "relaxed_in": "r²SCAN", "starting_structure": "a calculated one from the Alexandria database"}, "ground_state": {"method": "r²SCAN", "program": "dft", "energy_above_hull_meV_per_atom": 0, "magnetic_order": "none"}, "notes_on_the_results": {"notes": ["Of the sites that DFT relaxed, the cheapest is Cu1.", "Relaxing moves the nearest atoms: 6 Cu by 0.03 Å inwards; 6 Mg by 0.02 Å outwards.", "A learned potential (PET-OMat) gave DFT its first guesses, and found no other low minimum by pushing the atoms around this vacancy. Also relaxed: Cu2, 0.21 eV higher (its largest move is Cu's 0.05 Å). That comparison is only on the relaxation's coarser k-points."]}, "run_times": {"this_property": ["The learned potential PET-OMat, relaxations of a supercell with a vacancy (47 atoms, 2 defect positions): 25 s on 16 vCPUs (Intel Xeon).", "r²SCAN relaxation in a fixed cell, 3 runs (3×3×3 k-mesh, 4 steps): from 19 s to 31 s (both of those: 47 atoms) on 16 vCPUs (AMD EPYC), summing to 72 s.", "r²SCAN single point, 7 runs (47 atoms): from 15 s (3×3×3 k-mesh) to 2.3 min (6×6×6 k-mesh) on 16 vCPUs, summing to 5.7 min.", "r²SCAN single point, 2 runs (12 atoms): 16 s (108 k-points) and 64 s (864 k-points) on 4 vCPUs (Intel Xeon).", "Together these used 2.0 vCPU-hours.", "Its runs, timed or not, include those on the perfect crystal, but not any shared ones behind its element's energy."]}}